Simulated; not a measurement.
{"formula": "Li4FeGeO6", "space_group": "C2", "property": "magnetic ground state among collinear orders", "method": {"name": "r²SCAN+U (U = 2.5 eV on Fe)", "program": "dft", "known_error": "On oxides and halides with a U in our tests, it told rightly whether a magnet has a net moment or is an antiferromagnet in 158 of 184, missed measured ordered moments by 0.3 μB on average, and gave an order to 10 of 11 that really have none. Its competing phases and elements may have used any of our builds. Put on one zero, their energies agreed within 0.13 meV per atom in nine of ten, but about one magnetic run in fifty ended in another state."}, "notes": ["The moments are spins alone, and a site's is that within a sphere whose radius is about 0.4 of its atom's shortest bond.", "A label such as O1 counts that element's sites, in the structure's order.", "In our tests on oxides, the gap in r²SCAN with a U missed measured ones by 0.5 eV on average, and was about as often too wide as too narrow."], "caution": "Some of these results are doubtful; see the notes after them.", "values": {"magnetic_order": "antiferromagnetic", "kind_of_order_is_decided_in_this_method": false, "net_moment_μB_per_formula_unit": 0.0, "site_moments_μB": {"Fe": [3.35, -3.35], "O1": [0.08, -0.08], "O2": [0.06, -0.06]}, "list_of_orders": [{"order": "the ground state's order (spins opposed in none of the Fe–Fe pairs at 4.92 Å and all at 5.00 Å)", "energy_meV_per_magnetic_atom": -0.7}, {"order": "spins opposed in all of the Fe–Fe pairs at 4.92 Å and 1/3 at 5.00 Å", "energy_meV_per_magnetic_atom": -0.2}, {"order": "parallel spins", "energy_meV_per_magnetic_atom": 0}, {"order": "spins opposed in all of the Fe–Fe pairs at 4.92 Å and 2/3 at 5.00 Å", "energy_meV_per_magnetic_atom": 0.1}]}, "structure": {"cell": {"a": 4.916, "b": 8.719, "c": 5.003, "beta": 108.19}, "sites": [["Li", "2a", 0, 0, 0], ["Li", "2a", 0, 0.3161, 0], ["Li", "2a", 0, 0.6528, 0], ["Li", "2b", 0, 0.1578, 0.5], ["Fe", "2b", 0, 0.8272, 0.5], ["Ge", "2b", 0, 0.4972, 0.5], ["O", "4c", 0.2221, 0.6523, 0.7295], ["O", "4c", 0.2341, 0.4804, 0.2698], ["O", "4c", 0.2435, 0.8391, 0.2824]], "relaxed_in": "r²SCAN+U (U = 2.5 eV on Fe)", "starting_structure": "a calculated one from the Open Quantum Materials Database"}, "ground_state": {"method": "r²SCAN+U", "program": "dft", "energy_above_hull_meV_per_atom": 12}, "notes_on_the_results": {"notes": ["By their coarse meshes of k-points, the list's energies can be several meV off.", "The magnetic order is undecided, since the lowest states are too close to rank with confidence. One of them has a net moment of 4.0 μB per formula unit, and the values are for another. Spins are parallel out to 4.92 Å, and opposed in all of the Fe–Fe pairs at 5.00 Å and in all at 5.82 Å.", "This is the lowest state found from seven collinear starts. The list's distances and energies, per Fe, are from rougher runs with fewer k-points, on the structure relaxed from parallel spins. With the full k-points, and relaxed only where that promised a gain, this state lies 0.7 meV per Fe below parallel spins. Relaxing this order promised next to no gain, so its structure is the one to which the parallel start relaxed. The gap depends on the order: in r²SCAN+U and on the same k-points, another state, with a net moment of 4.0 μB per formula unit, has a gap that is 0.17 eV narrower. In the rougher runs, an opposed order at −0.2 meV per Fe has a gap in r²SCAN+U that is 0.28 eV wider than parallel spins'. The list leaves out further states, from +1.1 up.", "The electrons with a U may settle in several states, and this is the lowest that a search found in this cell."]}}